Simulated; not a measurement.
{"formula": "LaPdPtIn", "space_group": "P-6m2", "property": "Bader charges", "method": {"name": "r²SCAN, with Bader's analysis of the density", "program": "our DFT code", "known_error": "In our tests on over 100 crystals, our DFT code's and VASP's mean charges of an element differed by 0.01 e in the median, and by about 0.3 e at most, in perchlorates, where our DFT code's match a calculation with all the electrons."}, "notes": ["Sites are numbered by element in the order of the structure's list, and are given only where an element's atoms differ by 0.05 e or more.", "A Bader charge is not an oxidation state: in a salt it's usually smaller, and in an alloy it also counts how the atoms share the space.", "Our own script averages the atoms' charges, and gives any maximum of the density on a bond between two like atoms of a non-metal or metalloid to those atoms.", "Electrons between the atoms, as in an electride, count as an atom's unless the density has a maximum there.", "The values leave out spin–orbit coupling."], "values": {"mean_charges_e": {"La": 1.59, "Pd": -0.78, "Pt": -1.24, "In": 0.43}, "charges_of_unlike_sites_e": {"La1": 1.63, "La2": 1.55}, "mean_basin_volumes_Å3": {"La": 21.4, "Pd": 21.7, "Pt": 25.1, "In": 20.2}}, "structure": {"cell": {"a": 4.644, "c": 9.462}, "sites": [["La", "1a", 0, 0, 0], ["La", "1d", "1/3", "2/3", 0.5], ["Pd", "2g", 0, 0, 0.3331], ["Pt", "2h", "1/3", "2/3", 0.1786], ["In", "2i", "2/3", "1/3", 0.2484]], "relaxed_in": "r²SCAN", "starting_structure": "a calculated one from the Open Quantum Materials Database"}, "ground_state": {"method": "r²SCAN", "program": "our DFT code", "energy_above_hull_meV_per_atom": 13, "magnetic_order": "none"}, "run_times": {"this_property": ["Our DFT code, r²SCAN single point with Bader charges (8 atoms, 726 k-points): 31 s on 4 vCPUs (AMD EPYC)."]}}